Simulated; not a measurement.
{"formula": "RaVF6", "space_group": "C2/m", "property": "relaxed structure and formation energy", "method": {"name": "r²SCAN+U (U = 1 eV on V)", "program": "dft", "known_error": "On oxides and halides with a U in our tests, it missed measured formation enthalpies by 0.03 eV per atom and volumes by 1% on average."}, "notes": ["DFT took every step of the relaxation. No distortion of lower symmetry was looked for, except any that an order of spins or orbitals brings, so the crystal may be unstable against one.", "The values with spin–orbit coupling rest on a further run, with no atom moved and the spins started along c. All the others leave it out.", "The hull is built from a list of measured and predicted phases of these elements, in the same method. Most of those were relaxed by a learned potential and then loosely by DFT, which in a few left the potential's cell as it was.", "The energies of the metals with a U, and of O₂, F₂ and Cl₂, each have a shift that is fitted to measured formation enthalpies.", "In our tests on fluorides of Cr and Co, the method favoured the metal's higher valence by about 0.2 eV per metal atom, which bears on the energy above the hull.", "A label such as F1 counts that element's sites, in the structure's order.", "The formation energy is relative to bcc Ra, V's fitted energy and F₂'s fitted energy.", "Nearly all the compounds of Ra from which the hull is built are copies of like elements' compounds, so a missing competing phase is likelier than usual.", "Radium has no stable isotope, so this crystal is radioactive.", "In our tests on five chlorides and bromides, the gap in r²SCAN with a U was up to 1.5 eV too narrow. We have tested no fluoride, whose gap may be several eV too narrow.", "r²SCAN+U can choose the wrong magnetic order, or give one to a crystal that really has none.", "A U can give moments to a compound with one d electron that really has none, as it does the metal SrVO₃, and VO₂, whose ions really pair.", "With a U, an order of the d orbitals can distort a crystal far more than it really does."], "caution": "Some of these results are doubtful; see the notes after them.", "values": {"formation_energy_eV_per_atom": -3.544, "energy_above_hull_meV_per_atom": 0, "band_gap_eV": 1.35, "gap_is_direct": false, "least_direct_gap_eV": 1.42, "density_g_per_cm3": 5.45, "volume_Å3_per_atom": 14.9, "magnetic_order": "ferromagnetic", "kind_of_order_is_decided_in_this_method": false, "net_moment_μB_per_formula_unit": 1.0, "formation_energy_with_spin_orbit_eV_per_atom": -3.542, "band_gap_with_spin_orbit_eV": 1.35, "dimensions_of_bonding": 3, "is_polar": false, "nearest_neighbours_Å": {"V–F": 1.84, "Ra–F": 2.84}, "neighbours": {"Ra": "12 F at 2.84 to 2.98 Å", "V": "6 F (4 at 1.84 and 2 at 1.87 Å) [VF₆ octahedron]", "F1": "1 V at 1.87 Å and 2 Ra at 2.84 and 2.92 Å", "F2": "1 V at 1.84 Å and 2 Ra at 2.87 and 2.98 Å"}, "shortest_distances_of_other_pairs_Å": {"Ra–V": 3.65}, "lowest_mixture_of_other_formulas": [{"formula": "RaVF5", "space_group": "P2_12_12_1", "share_of_atoms": 0.438, "formation_energy_eV_per_atom": -3.658, "structure_is_by_analogy": true}, {"formula": "VF5", "space_group": "Pnma", "share_of_atoms": 0.375, "formation_energy_eV_per_atom": -2.784, "structure_is_from": "the Materials Project"}, {"formula": "RaF2", "space_group": "Fm-3m", "share_of_atoms": 0.188, "formation_energy_eV_per_atom": -4.086}], "energy_above_that_mixture_meV_per_atom": -133}, "structure": {"cell": {"a": 6.563, "b": 7.573, "c": 4.913, "beta": 102.5}, "sites": [["Ra", "2a", 0, 0, 0], ["V", "2d", 0, 0.5, 0.5], ["F", "4i", 0.2338, 0, 0.5776], ["F", "8j", 0.0918, 0.3286, 0.7628]], "relaxed_in": "r²SCAN+U (U = 1 eV on V)", "before_relaxation": {"source": "a calculated one, made by putting other elements into a structure from the Materials Project or the Crystallography Open Database, with its cell estimated from like compounds, by learned potentials and a fit to DFT's volumes", "space_group": "R-3m", "cell": {"a": 7.531, "c": 7.313}, "sites": [["Ra", "3a", 0, 0, 0], ["V", "3b", 0, 0, 0.5], ["F", "18h", 0.1172, 0.8828, 0.6536]]}}, "notes_on_the_results": {"notes": ["Another state ties with parallel spins, which are shown by convention.", "The lowest orders that were compared lie within 1 meV per magnetic atom of each other, so in this method the crystal would order only below about 10 K, if at all, unless other pairs of spins couple more strongly.", "The crystal's structure is within 0.1 Å of space group R-3m.", "The crystal's relaxation began in space group R-3m with 8 atoms in the primitive cell, and didn't keep that symmetry.", "Through its 12 F, Ra shares faces with 2 V, edges with 6 Ra, and corners with 6 V. Through its 6 F, V shares faces with 2 Ra, and corners with 6 Ra.", "Another structure of this formula, one built by analogy with a form of CaVF₆, in space group P-1, lies 36 meV per atom above the crystal.", "The magnetic order is undecided, since the lowest states are too close to rank with confidence.", "The gap depends on the order: in r²SCAN+U and on the same k-points, another state, with opposed spins and no net moment, has a gap that is 0.09 eV wider.", "Occupations of the d shells' natural orbitals, out of 1 for each spin, with U = 1 eV on V: V, majority 0.99, 0.30, 0.28, 0.19 × 2 and minority 0.27, 0.26, 0.16 × 2, 0.12.", "The electrons with a U may settle in several states, and this is the lowest that a search found in this cell. The orbitals with a U have less symmetry than the starting structure, and the atoms were free to follow.", "The band gap is indirect, from the zone-boundary point k = (0, 0, 0.5) to the zone-boundary point k = (0.5, 0.5, −0.5). Both edges of the gap belong to the majority spin. The least direct gap within one spin lies at the zone-boundary point k = (0, 0, 0.5). Here k is in the reciprocal axes of the conventional cell."]}, "run_times": {"relaxation_and_ground_state": ["r²SCAN+U single point, 14 runs: from 15 s (8 atoms, 100 k-points, spin-polarised) to 48 s (16 atoms, 50 k-points, spin-polarised, light settings) on 4 vCPUs (Intel Xeon), summing to 6.8 min.", "r²SCAN+U single point, 3 runs (16 atoms, spin-polarised): from 18 s (40 k-points, light settings) to 39 s (160 k-points) on 16 vCPUs (Intel Xeon), summing to 75 s.", "r²SCAN+U search for the lowest filling of the orbitals, 3 runs (8 atoms, 3×3×3 k-mesh, spin-polarised, light settings): 17 to 89 s each on 4 vCPUs (Intel Xeon), summing to 3.1 min.", "r²SCAN+U relaxation (8 atoms, 100 k-points, spin-polarised, 7 steps): 2.7 min on 4 vCPUs (Intel Xeon).", "r²SCAN+U relaxation, 3 runs (8 atoms, spin-polarised): from 31 s (80 k-points, 4 steps) to 88 s (84 k-points, 10 steps) on 16 vCPUs (Intel Xeon), summing to 2.9 min.", "r²SCAN+U single point with band energies, 2 runs (8 atoms, 320 k-points, spin-polarised): 19 s (bands at 12 k-points) and 36 s (bands at 151 k-points) on 16 vCPUs (Intel Xeon).", "r²SCAN+U single point with band energies (8 atoms, 48 k-points, bands at 15 k-points, spin-polarised): 36 s on 4 vCPUs (Intel Xeon).", "r²SCAN+U+SOC single point with band energies (8 atoms, 48 k-points, bands at 15 k-points): 1.8 min on 4 vCPUs (Intel Xeon).", "Together these used 2.4 vCPU-hours."]}}